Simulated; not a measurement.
{"step": "CH2C(OH)CHCO* → CH2C(O)CHCO* + H*", "face": "Rh(111)", "about": "Part of a network of reactions for the thermal atomic layer deposition of Rh on itself. The slab was cut from the crystal at rev-vdW-DF2's lattice (a = 3.811 Å), and is 6.6 Å thick, with its lowest 50% of atoms held. In rev-vdW-DF2's tests of this slab with Cl, CO and an adatom, a finer k-mesh than the energies' moved an energy of adsorption by up to 0.01 eV (0.6%), a wider cell (where the site was the same) by 0.04 eV (2.1%), and more held layers by 0.06 eV (3.0%), where the percentages are of those energies' mean size. The clean slab has no moment in rev-vdW-DF2, but r²SCAN+rVV10 has a magnetic state that is 3 meV an atom lower, which isn't used.", "method": "Plane-wave PAW DFT in our DFT code. rev-vdW-DF2 made the structures and vibrations, from starts that learned potentials proposed, and r²SCAN+rVV10, optB88-vdW and RPBE are single points on those structures. optB88-vdW is close kin to rev-vdW-DF2, so their agreement shows little, and RPBE has no dispersion, so it binds large fragments too weakly. A star marks what is adsorbed. Each fragment is alone in its cell on a clean face, where a film that grows is crowded and rough. Energies are electronic, with no zero-point energy unless they say so. The slab is Rh64, with its lowest 32 atoms held, in a cell of 1.01 nm² by 22.5 Å, with a dipole correction. Its k-mesh is 2×2 shifted for structures and 3×3 shifted for energies, which are extrapolated from a Gaussian smearing of 0.2 eV. Each energy had a search for lower electronic states. rev-vdW-DF2's also tested for a magnet, and the other methods have spin only where it found one. Wavenumbers are with the slab held still, so by the reduced mass the stretch of a bond to one of its atoms is too low, by up to about half where that atom is much the lighter. Reactants and products are each at their lowest found, and apart, from runs that aren't among those timed here. Free molecules and solids were relaxed in rev-vdW-DF2 too, in cells and meshes of their own, and each method has one cutoff for them and the slab. Atoms count as bonded within 1.22 times the sum of their covalent radii plus 0.1 Å, and hollows of different stacking aren't told apart.", "search": "The learned potential PET-MAD began 18 scans and 40 guesses with the bonds half made, and refined the lowest, which it also tried at 24 other places. Another learned potential climbed from 32 copies of the lowest tops. DFT tried 4 of the lowest paths, and a lower one may exist. Moves between sites and conformers are taken to be faster than the step. One calculator jumped between all these structures, which is the likely cause of any warning on its trajectory's energy.", "known_errors": ["Against 15 barriers of small molecules on Ru, Rh, Ir and NiAl, derived from measurements (three are those of functionals that match molecular beams, one of them RPBE), the mean absolute error was 0.41 eV (46% of the mean size) in rev-vdW-DF2, 0.50 (55%) in r²SCAN+rVV10, 0.35 (39%) in optB88-vdW and 0.16 (18%) in RPBE. On average rev-vdW-DF2 put the 7 from the gas 0.56 eV (77%) too low, the 5 splittings on the surface 0.29 eV (31%) too low and the 3 recombinations 0.28 eV (22%) too high. In rev-vdW-DF2, 29 differences between them of over 0.2 eV (0.87 on average) were 58% off, and 86% had the right sign. So rev-vdW-DF2 missed our pass mark (0.2 eV and 25%, with differences under 50% off and 85% right in sign). RPBE met it. Trends between faces are barely tested. No measured case had a halogen, a precursor or a large ligand, or was on Mo or a silicide.", "A random 162 steps were searched again on PET-MAD alone, about three times as hard and from another seed. In rev-vdW-DF2 its top was over 0.1 eV lower (about 14% of a typical barrier) in 24, and that much higher in 11. Only 10 of the lower ones were converged saddles that lead to the products, and those were at most 0.5 eV lower.", "As a test of the program alone, VASP made r²SCAN+rVV10 single points on the same structures for 1099 steps of smaller fragments without spin. Its barriers differed from our DFT code's by a mean 0.004 eV (0.6% of their mean size), and by at most 0.03."], "outcome": "The top is a saddle that was converged on DFT's forces, with a negative curvature along its mode. DFT relaxations from its two sides gave the structures before and after it. Those could stop at 0.05 eV/Å, so either may be a shelf and no true minimum.", "top_above_the_reactants_eV": {"rev-vdW-DF2": 0.58, "r²SCAN+rVV10": 0.62, "optB88-vdW": 0.61, "RPBE": 0.68, "range": "0.10 eV, 16% of their mean size (0.04 eV without RPBE)"}, "top_above_the_free_molecule_eV": {"rev-vdW-DF2": -2.49, "r²SCAN+rVV10": -2.96, "optB88-vdW": -2.32, "RPBE": -0.64, "range": "2.32 eV, 110% of their mean size (0.64 eV without RPBE)", "signs": "agree"}, "reaction_energy_eV": {"rev-vdW-DF2": -0.21, "r²SCAN+rVV10": -0.29, "optB88-vdW": -0.2, "RPBE": -0.15, "range": "0.14 eV, 66% of their mean size (0.09 eV without RPBE)", "signs": "agree"}, "rates": {"about": "By transition-state theory, at kT/h over the highest in free energy of the top and the two sides, with no tunnelling, diffusion or count of equivalent paths. Where two fragments meet, a constant is per site, and is to be multiplied by both coverages. The adsorbate's atoms vibrate harmonically on a rigid slab, with imaginary modes and those under 50 cm⁻¹ raised to that, which understates the entropy of what is loosely bound.", "°C": [200, 300, 400], "forward": {"rev-vdW-DF2_zero_point_change_to_the_top_eV": -0.2, "rev-vdW-DF2_prefactor_over_the_top_at_300_°C_per_s": "3.0e+12", "log10_rate_constant_per_s": {"rev-vdW-DF2": [8.3, 9.1, 9.7], "r²SCAN+rVV10": [7.9, 8.7, 9.3], "optB88-vdW": [8.0, 8.8, 9.4], "RPBE": [7.3, 8.2, 8.9], "range": [1.0, 0.9, 0.8], "range_without_RPBE": [0.4, 0.4, 0.4]}}, "backward": {"rev-vdW-DF2_zero_point_change_to_the_top_eV": -0.05, "rev-vdW-DF2_prefactor_over_the_top_at_300_°C_per_s": "6.9e+12", "log10_rate_constant_per_s": {"rev-vdW-DF2": [4.9, 6.3, 7.4], "r²SCAN+rVV10": [3.6, 5.2, 6.4], "optB88-vdW": [4.7, 6.2, 7.2], "RPBE": [4.5, 6.0, 7.1], "range": [1.3, 1.1, 1.0], "range_without_RPBE": [1.3, 1.1, 1.0]}}, "from_the_gas": {"about": "Of an ideal gas that is trapped at every collision, and then either leaves or takes this step, on 15 sites a nm².", "collisions_per_site_and_s_at_10_Pa": [8800.0, 8000.0, 7400.0], "log10_chance_per_collision": {"rev-vdW-DF2": [0.0, 0.0, 0.0], "r²SCAN+rVV10": [0.0, 0.0, 0.0], "optB88-vdW": [0.0, 0.0, 0.0], "RPBE": [0.0, -0.4, -1.2], "range": [0.0, 0.4, 1.2], "range_without_RPBE": [0.0, 0.0, 0.0]}}}, "in_rev-vdW-DF2": {"apart": {"CH2C(OH)CHCO*": "C to 1 Rh (×3); C to 3 Rh; O to 1 Rh", "CH2C(O)CHCO*": "C to 1 Rh (×3); O to 1 Rh (×2); C to 3 Rh", "H*": "H to 3 Rh"}, "along_the_path": {"before": {"eV_against_the_top_on_the_structures_mesh": -0.58, "parting_O5–H6_Å": 0.98, "bonded": "C to 1 Rh (×3); C to 3 Rh; O to 1 Rh"}, "top": {"eV_against_the_top_on_the_structures_mesh": 0.0, "parting_O5–H6_Å": 1.41, "bonded": "C to 1 Rh (×3); O to 1 Rh (×2); H to 1 Rh; C to 3 Rh"}, "after": {"eV_against_the_top_on_the_structures_mesh": -0.78, "parting_O5–H6_Å": 3.3, "bonded": "C to 1 Rh (×3); O to 1 Rh (×2); H to 3 Rh; C to 3 Rh"}}, "at_the_top": {"bonds_to_the_slab_Å": {"C1–Rh(s)": [2.17], "C4–Rh(s)": [2.24], "O5–Rh(s)": [2.22], "H6–Rh(s)": [1.74], "C7–Rh(s)": [2.15], "C9–Rh(s)": [2.05, 2.22, 2.5], "O10–Rh(s)": [2.1]}, "own_bonds_Å": {"C1–C4": 1.42, "C4–O5": 1.36, "C4–C7": 1.47, "C7–C9": 1.45, "C9–O10": 1.29}, "bader_charge_e": -0.62, "bader_charges_e": {"C1": -0.09, "C4": 0.53, "O5": -0.97, "C7": -0.07, "C9": 0.56, "O10": -0.99}, "work_function_eV": {"clean": 5.43, "with_it": 5.19}, "d_band_centre_of_the_bonded_atoms_when_clean_eV": -1.77, "largest_move_of_a_slab_atom_Å": 0.13, "wavenumbers_cm-1": "941i 139 174 180 238 273 331 360 404 415 458 511 577 585 721 746 800 866 903 935 959 1077 1169 1277 1301 1356 1423 3020 3025 3111", "structure_Å": "C1 0.00 0.00 2.24; H2 -0.93 0.48 2.56; H3 0.92 0.48 2.57; C4 -0.01 -1.42 2.10; O5 -1.17 -2.11 2.14; H6 -2.12 -1.34 1.45; C7 1.21 -2.25 2.11; H8 1.19 -3.12 2.77; C9 2.50 -1.79 1.65; O10 3.60 -2.36 2.04; Rh(s) 0.04 -0.39 0.10; Rh(s) -1.31 -2.82 0.05; Rh(s) -2.66 -0.46 0.05; Rh(s) 1.39 -2.84 0.04; Rh(s) 4.15 -2.81 0.07; Rh(s) 2.74 -0.46 0.11"}}, "notes": ["No barrier was sought between the gas and its adsorbed state."], "run_times": ["a search for a fragment's poses with the learned potential PET-MAD (74 atoms): 256 s on 16 vCPUs (AMD EPYC).", "a search for a step's saddles with the learned potential PET-MAD (74 atoms): 1,273 s on 16 vCPUs (AMD EPYC).", "rev-vdW-DF2 search for a saddle and its ends in our DFT code, with the learned potential PET-MAD choosing the steps, 2 runs (74 atoms): 374 to 634 s each on 16 vCPUs (AMD EPYC).", "rev-vdW-DF2 relaxation of a slab in our DFT code (64 atoms): 27 s on 16 vCPUs (AMD EPYC).", "rev-vdW-DF2 single point on a slab in our DFT code, with a search for lower electronic states, 3 runs (64 to 74 atoms): 21 to 254 s each on 16 vCPUs (AMD EPYC).", "r²SCAN+rVV10 single point on a slab in our DFT code, with a search for lower electronic states, 2 runs (64 to 74 atoms): 103 to 132 s each on 16 vCPUs (AMD EPYC).", "optB88-vdW single point on a slab in our DFT code, with a search for lower electronic states, 2 runs (64 to 74 atoms): 43 to 49 s each on 16 vCPUs (AMD EPYC).", "RPBE single point on a slab in our DFT code, with a search for lower electronic states, 2 runs (64 to 74 atoms): 26 to 57 s each on 16 vCPUs (AMD EPYC, Intel Xeon).", "searches for saddles and their ends with a learned potential, and not DFT (74 atoms): 15 s on one shared H100.", "rev-vdW-DF2 force constants of an adsorbate by finite differences in our DFT code, 2 runs (74 atoms): 327 to 471 s each on 16 vCPUs (AMD EPYC)."]}